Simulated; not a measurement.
{"formula": "La2Zn2In", "space_group": "Cmmm", "property": "electric field gradients and quadrupole couplings", "method": {"name": "r²SCAN", "program": "dft", "known_error": "In our tests on 74 crystals, none a known magnet or with a U, 83 quadrupole couplings lay typically 10% from the measured ones, but small ones can be far off, and in four salts with nearly degenerate d orbitals Fe's Mössbauer splittings were mostly 1.6 to 3 times too large."}, "notes": ["The gradients are for atoms at rest. Vzz is the tensor's principal value of largest size. A coupling is the size of eQVzz/h, for the isotope's tabulated quadrupole moment Q (Stone, IAEA, INDC(NDS)-0833, 2021).", "Spin–orbit coupling is left out, which can move the gradients at and beside In. In our tests it moved some heavy elements' by next to nothing, and Bi's in Bi₂Se₃ by over half.", "The gradients are those of the magnetic state, whose order, uneven filling of the orbitals or slight distortion can give a site a gradient or an asymmetry that the structure's symmetry forbids. Where it makes a site's atoms differ, the largest is given. An NQR line leaves out the hyperfine field of that order, which would split it."], "caution": "Some of these results are doubtful; see the notes after them.", "structure": {"cell": {"a": 4.593, "b": 14.288, "c": 3.946}, "sites": [["La", "4i", 0, 0.1225, 0], ["Zn", "4j", 0, 0.2966, 0.5], ["In", "2c", 0.5, 0, 0.5]], "relaxed_in": "r²SCAN", "starting_structure": "a calculated one from the Alexandria database"}, "values": {"sites": {"La": {"Vzz_1e21_V_per_m2": 9.32, "asymmetry": 0.01, "isotope": "139La", "quadrupole_coupling_size_MHz": 46.4, "highest_NQR_line_MHz": 9.94}, "Zn": {"Vzz_1e21_V_per_m2": 4.55, "asymmetry": 0.69, "isotope": "67Zn", "quadrupole_coupling_size_MHz": 13.4, "highest_NQR_line_MHz": 3.74}, "In": {"Vzz_1e21_V_per_m2": 10.3, "asymmetry": 0.26, "Vzz_axis": "along c", "isotope": "115In", "quadrupole_coupling_size_MHz": 193, "highest_NQR_line_MHz": 32.0}}}, "ground_state": {"method": "r²SCAN", "program": "dft", "energy_above_hull_meV_per_atom": 22, "magnetic_order": "ferromagnetic", "kind_of_order_is_decided_in_this_method": false}, "notes_on_the_results": {"notes": ["By Löwdin's projections, In's p orbital along the axis of Vzz holds 0.71 electrons, and the two across it 0.91 each on average. These counts move charge from anions to cations, so they compare only between sites with like neighbours, and to about 0.03 electron. In our tests an imbalance of under 0.2 electron followed the gradient poorly.", "At La and Zn, a coarser mesh of k-points may change the gradient by up to a quarter, or by 0.04 × 10²¹ V/m² where it is small.", "The remaining notes are on the crystal's structure and ground state.", "The magnetic order is undecided, since the lowest states are too close to rank with confidence. DFT often gives a metal weak moments that the real one lacks, so this one's may not be real."]}, "run_times": {"this_property": ["r²SCAN single point with electric field gradients, 2 runs (5 atoms, spin-polarised): 41 s (1,536 k-points) and 74 s (3,024 k-points) on 16 vCPUs (AMD EPYC).", "r²SCAN single point (5 atoms, 672 k-points, spin-polarised): 1.7 min on 4 vCPUs (AMD EPYC).", "Together these used 37 vCPU-minutes."]}}